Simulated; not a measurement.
{"formula": "RbSrBiBr6", "space_group": "P-31c", "property": "refractive index and optical absorption", "method": {"name": "r²SCAN with spin–orbit coupling, by independent particles, with the shift that would give HSE06's gap without the coupling, and without excitons, local fields or phonons", "program": "dft", "known_error": "In our tests it missed 15 measured gaps of compounds of Tl, Pb or Bi by 0.4 eV on average, mostly too low, and eight refractive indices were 4% too high."}, "notes": ["Each transition is smeared by 0.1 eV, which limits how well an onset is placed.", "The remaining notes are on the crystal's structure and ground state.", "Without spin–orbit coupling, the gap in r²SCAN+rVV10 of a compound of Pb, Bi or Po can be far wider than the real one, as it is in PbTe and Bi₂Te₃.", "With spin–orbit coupling a gap in r²SCAN+rVV10 is usually too narrow, so it needn't be nearer the real one than the gap without."], "structure": {"cell": {"a": 7.692, "c": 13.911}, "sites": [["Rb", "2b", 0, 0, 0], ["Sr", "2c", "1/3", "2/3", 0.25], ["Bi", "2d", "2/3", "1/3", 0.25], ["Br", "12i", 0.0167, 0.38, 0.6294]], "relaxed_in": "r²SCAN+rVV10", "starting_structure": "a calculated one from the Alexandria database"}, "values": {"refractive_index_at_long_wavelengths": 1.9, "electronic_permittivity": 3.62, "refractive_index_at_589_nm": 2.0, "refractive_index_at_589_nm_by_polarisation": {"across c": 2.01, "along c": 1.99}, "birefringence_at_long_wavelengths": 0.011, "birefringence_at_589_nm": 0.013, "abbe_number": 11, "onset_of_direct_absorption_at_1_per_μm_eV": 3.51, "onset_above_band_gap_eV": 0.01, "onset_of_direct_absorption_at_10_per_μm_eV": 3.51, "direct_absorption_at_589_nm_per_μm": 0, "efficiency_of_an_ideal_solar_cell_0.5_μm_thick_by_direct_absorption_percent": 1.2}, "ground_state": {"method": "r²SCAN+rVV10", "program": "dft", "energy_above_hull_meV_per_atom": 38, "magnetic_order": "none"}, "notes_on_the_results": {"notes": ["Every transition is moved up by 0.48 eV, which without the coupling would make the least direct gap 4.69 eV, as in HSE06. The coupling narrows r²SCAN's least direct gap by 1.18 eV, to 3.03 eV, which the shift makes 3.51 eV. It narrows r²SCAN's band gap by 1.19 eV, and the same change turns the 4.68 eV in HSE06 into 3.50 eV.", "Up to 11 eV, the mean ε₂, smoothed by 0.1 eV, has 5 peaks, of which the lowest in energy and the most prominent are 4.4 at 3.6 eV, 3.8 at 4.6 eV, 3.7 at 5.3 eV and 5.1 at 6.3 eV.", "Without the coupling, by the same functional and shift, absorption would reach 1 per μm at 4.69 eV, which is 0.01 eV above its band gap of 4.68 eV; the index at 589 nm would be 1.93; the Abbe number would be 17.6; a film's efficiency would be 0.0%."]}, "run_times": {"this_property": ["r²SCAN single point, 2 runs (18 atoms): 19 s (75 k-points) and 32 s (18 k-points) on 4 vCPUs.", "r²SCAN single point with band energies, 2 runs (18 atoms, 18 k-points, bands at 30 k-points): 10 to 19 s each on 16 vCPUs (Intel Xeon).", "HSE06 single point with band energies (18 atoms, 12 k-points, bands at 4 k-points): 55 s on 16 vCPUs (Intel Xeon).", "r²SCAN+SOC single point with band energies (18 atoms, 18 k-points, with a search for the band edges over many further k-points): 23 s on 16 vCPUs (Intel Xeon).", "r²SCAN+SOC single point with independent-particle optics (18 atoms, 32 k-points, 864-point k-mesh for the optics, 410 bands): 14 min on 16 vCPUs (Intel Xeon).", "r²SCAN single point with independent-particle optics (18 atoms, 32 k-points, 864-point k-mesh for the optics, 205 bands): 97 s on 16 vCPUs (Intel Xeon).", "r²SCAN single point with independent-particle optics (18 atoms, 32 k-points, 205 bands, k·p interpolation between the k-points): 2.0 min on 4 vCPUs (Intel Xeon).", "Together these used 4.7 vCPU-hours."]}}